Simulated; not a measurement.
{"formula": "ZnCr2O(PO4)2", "space_group": "Pnma", "property": "refractive index and optical absorption", "method": {"name": "r²SCAN+U by independent particles, moved to HSE06's gap, without excitons, local fields, phonons or spin–orbit coupling", "program": "dft", "known_error": "We have no test on magnets, and in our tests on 54 other crystals with direct gaps over 1.2 eV, it missed the refractive index measured below the gap by 3% on average."}, "notes": ["In a magnet one shift for all transitions is crude, and those within an ion's own shell, which colour many such crystals, are missing.", "The onsets share the error of HSE06's gap. In our tests on 44 magnetic insulators of 3d metals, HSE06 missed the measured gap, mostly an edge of absorption, by 0.7 eV on average, and was usually too wide.", "Coordinates of k are in the reciprocal axes of the conventional cell.", "The remaining notes are on the crystal's structure and ground state.", "In our tests on oxides, the gap in r²SCAN with a U missed measured ones by 0.5 eV on average, and was about as often too wide as too narrow.", "r²SCAN+U can choose the wrong magnetic order, or give one to a crystal that really has none."], "caution": "The crystal's structure or ground state is in some doubt; see the notes after the results.", "values": {"refractive_index_at_long_wavelengths": 1.82, "electronic_permittivity": 3.31, "refractive_index_at_589_nm": 1.85, "refractive_index_at_589_nm_by_polarisation": {"along a": 1.87, "along b": 1.87, "along c": 1.81}, "birefringence_at_long_wavelengths": 0.058, "birefringence_at_589_nm": 0.061, "abbe_number": 39, "onset_of_direct_absorption_at_1_per_μm_eV": 4.37, "onset_above_band_gap_eV": 0.43, "onset_of_direct_absorption_at_10_per_μm_eV": 4.77, "direct_absorption_at_589_nm_per_μm": 0, "efficiency_of_an_ideal_solar_cell_0.5_μm_thick_by_direct_absorption_percent": 0.0}, "structure": {"cell": {"a": 13.913, "b": 6.192, "c": 7.206}, "sites": [["Zn", "4c", 0.2195, 0.25, 0.0669], ["Cr", "4a", 0, 0, 0], ["Cr", "4c", 0.1234, 0.25, 0.6413], ["P", "4c", 0.3081, 0.25, 0.6124], ["P", "4c", 0.4261, 0.25, 0.1343], ["O", "4c", 0.0034, 0.25, 0.5085], ["O", "4c", 0.0549, 0.25, 0.8705], ["O", "4c", 0.2354, 0.25, 0.4533], ["O", "4c", 0.2452, 0.25, 0.7906], ["O", "4c", 0.4724, 0.25, 0.3316], ["O", "8d", 0.132, 0.5379, 0.1109], ["O", "8d", 0.1442, 0.5606, 0.6217]], "relaxed_in": "r²SCAN+U (U = 1 eV on Cr)", "starting_structure": "a calculated one from the Materials Project"}, "ground_state": {"method": "r²SCAN+U", "program": "dft", "energy_above_hull_meV_per_atom": 49, "magnetic_order": "ferromagnetic", "kind_of_order_is_decided_in_this_method": false}, "notes_on_the_results": {"notes": ["Every transition is moved up by 1.59 eV, which makes the least direct gap 3.94 eV, as in HSE06. That is also its band gap, to within 0.02 eV.", "The transition across r²SCAN+U's least direct gap, at a point near k = (0, 0, 0.33), is forbidden or nearly so: its Kane energy 2|p|²/m is under 0.01 eV. The first transition at that point whose mean Kane energy is 1 eV or more lies 2.74 eV higher.", "Direct absorption that is under 1 per μm, but can still matter in a thick piece, begins at the least direct gap of 3.94 eV.", "Some polarisation reaches 1 per μm at 4.14 eV, and at 4.62 eV all of them do, a spread of 0.47 eV. By axis, it is first reached at 4.44 eV along a, 4.14 eV along b and 4.62 eV along c.", "Up to 11 eV, the mean ε₂, smoothed by 0.1 eV, has peaks of 0.61 at 4.8 eV, 0.97 at 5.8 eV and 3.5 at 8.7 eV.", "The remaining notes are on the crystal's structure and ground state.", "The magnetic order is undecided, since the lowest states are too close to rank with confidence."]}, "run_times": {"this_property": ["HSE06 single point with band energies (56 atoms, 18 k-points, bands at 7 k-points, spin-polarised): 2.9 min on 32 vCPUs (Intel Xeon).", "r²SCAN+U single point with independent-particle optics (56 atoms, 64 k-points, 404 bands, k·p interpolation between the k-points, spin-polarised): 2.0 min on 16 vCPUs (AMD EPYC).", "r²SCAN+U single point with independent-particle optics (56 atoms, 64 k-points, 1 k-point for the optics, 115 empty bands, spin-polarised): 3.6 min on 16 vCPUs (Intel Xeon).", "Together these used 3.0 vCPU-hours."]}}